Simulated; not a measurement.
{"fragment": "H2O", "formula": "H2O", "covered_by": "O*, 17 in the cell, or 15.2 a nm²", "face": "Mo(110)", "about": "Part of a network of reactions for the thermal atomic layer deposition of Mo on itself. The slab was cut from the crystal at rev-vdW-DF2's lattice (a = 3.149 Å), and is 6.7 Å thick, with its lowest 50% of atoms held. In rev-vdW-DF2's tests of this slab with Cl, CO and an adatom, a finer k-mesh than the energies' moved an energy of adsorption by up to 0.03 eV (1.5%), a wider cell (where the site was the same) by 0.02 eV (0.8%), and more held layers by 0.02 eV (0.9%), where the percentages are of those energies' mean size. ", "method": "Plane-wave PAW DFT in our DFT code. rev-vdW-DF2 made the structures and vibrations, from starts that learned potentials proposed, and r²SCAN+rVV10, optB88-vdW and RPBE are single points on those structures. optB88-vdW is close kin to rev-vdW-DF2, so their agreement shows little. RPBE has no dispersion, so it binds large fragments too weakly, to the slab and to each other. A star marks what is adsorbed. Energies are electronic, with no zero-point energy unless they say so. PET-MAD ran with D3 dispersion. The slab is Mo64, with its lowest 32 atoms held, in a cell of 1.12 nm² by 22.5 Å, with a dipole correction. Its k-mesh is 2×2 shifted for structures and 3×3 for energies, which are extrapolated from a Gaussian smearing of 0.2 eV. Each energy had a search for lower electronic states. rev-vdW-DF2's also tested for a magnet, and the other methods have spin only where it found one. In a bond or a structure the slab's atoms are marked (s) and the layer's (l), and z is from the slab's highest atom under the layer alone. Atoms count as bonded within 1.22 times the sum of their covalent radii plus 0.1 Å, and hollows of different stacking aren't told apart. Wavenumbers are with the slab held still, so by the reduced mass the stretch of a bond to one of its atoms is too low, by up to about half where that atom is much the lighter. The layer is held still too, so the stretch of a heavy atom's bond to one of its light atoms can be several times too low. The layer's copies are spectators, and whatever the equation names is added to them. Every structure has that same count, which stay whole on the slab but are arranged anew, and its energy is taken against the layer alone, as its own search arranged it, which needn't be the lowest way. What is added can squeeze the spectators into the rest of a small cell, which can cost more than on a wide face at this coverage. Only a metal atom that is added, bare or in a complex, may bond to spectators, and not if one of its ligands is their like. Any other bond to one counts as another species, and so as another step. Whether such a layer would form, or last at a process's temperature, isn't tested here.", "the_layer_alone_in_rev-vdW-DF2": {"copies_by_their_bonds": {"O to 3 Mo": 12, "O to 4 Mo": 4, "O to 5 Mo": 1}, "copies_under_a_slab_atom": 1, "it_rebuilds_the_face": "It moves atoms of the slab by up to about 1.1 Å."}, "known_errors": ["Against 9 binding energies of H, O and small molecules on Ru, Rh and Ir, derived from measurements, the mean absolute error was 0.33 eV (29% of the mean size) in rev-vdW-DF2, 0.49 (43%) in r²SCAN+rVV10, 0.33 (29%) in optB88-vdW and 0.29 (25%) in RPBE. In rev-vdW-DF2, all of them were too strong. RPBE's error is mostly that of NH₃ and two alkanes, which it binds too weakly or not at all. In rev-vdW-DF2, 7 differences between them of over 0.2 eV (0.61 on average) were 25% off, and 100% had the right sign. So rev-vdW-DF2 missed our pass mark (0.2 eV and 25%, with differences under 50% off and 85% right in sign). Trends between faces are barely tested. No measured case had a halogen, a precursor or a large ligand, or was on Mo or a compound.", "That check is of clean faces. Among spectators only two values were checked, water's binding among O on Ru and CO's barrier to burning among O on Rh (with 0.44 of a layer, against the measured 0.5), and the mean absolute error was 0.18 eV (20% of the mean size) in rev-vdW-DF2, 0.33 (37%) in r²SCAN+rVV10, 0.18 (21%) in optB88-vdW and 0.27 (30%) in RPBE. These are too few for a pass.", "A lower arrangement may exist. A fragment that is no step's reactant has seldom had such a start.", "Of 161 random states and tops on covered faces, a search twice as long from another seed found one lower by over 0.1 eV for 29 (18%), by 1.12 eV at most, and only a higher one for 25. It found one for 1 of the 2 that had none.", "In 14 random cases with no spin in the narrower cells, VASP's r²SCAN+rVV10 gave the saddles' heights over their two ends within 0.008 eV of this program's on average (1.0% of their mean size), and 0.04 eV at worst."], "search": "The learned potential PET-MAD relaxed 72 starts, and then 32 changes to the lowest. Some were set aside, as two spectators came within bonding distance (8 starts); one of the slab's atoms left its site (4 starts); it bonded to a spectator (3 starts). Another learned potential relaxed the lowest again. DFT relaxed 2 of the proposed structures.", "reaction": "H2O(g) → H2O*", "its_energy_eV": {"covered": {"rev-vdW-DF2": -0.9, "r²SCAN+rVV10": -1.05, "optB88-vdW": -0.94, "RPBE": -0.48, "range": "0.57 eV, 68% of their mean size (0.15 eV without RPBE)", "signs": "agree"}, "clean": {"rev-vdW-DF2": -0.68, "r²SCAN+rVV10": -0.79, "optB88-vdW": -0.69, "RPBE": -0.29}}, "rise_from_the_clean_face_eV": {"rev-vdW-DF2": -0.22, "r²SCAN+rVV10": -0.26, "optB88-vdW": -0.25, "RPBE": -0.19, "range": "0.07 eV, 30% of their mean size (0.04 eV without RPBE)", "signs": "agree"}, "in_rev-vdW-DF2": {"bonded": "O to 1 Mo", "bonded_on_the_clean_face": "O to 1 Mo", "bonds_to_the_slab_Å": {"O1–Mo(s)": [2.25]}, "own_bonds_Å": {"O1–H2": 0.98, "O1–H3": 0.98}, "bader_charge_e": 0.12, "bader_charges_e": {"O1": -1.08, "H2": 0.6, "H3": 0.6}, "work_function_eV": {"the_layer_alone": 6.29, "with_it": 5.48}, "wavenumbers_cm-1": "124 144 164 297 587 676 1562 3556 3666", "to_the_nearest_spectators_Å": ["O1–O(l) 2.60", "O1–O(l) 2.70", "O1–O(l) 2.77"], "structure_Å": "O1 0.00 0.00 2.35; H2 0.95 0.14 2.53; H3 -0.22 -0.90 2.67; Mo(s) -0.39 -0.10 0.14; O(l) -0.97 -1.86 0.81; O(l) -1.93 0.99 0.74; O(l) 0.60 1.72 0.26"}, "notes_on_the_results": {"doubts": ["H2O*, with the layer, moves an atom of the slab by about 1.19 Å, so it doesn't simply lie on the face as that was cut."]}, "run_times": ["a search for a fragment's layers with the learned potential PET-MAD (89 atoms): 1,288 s on 16 vCPUs (AMD EPYC).", "anneals by molecular dynamics, and relaxations with a learned potential, and not DFT (81 atoms): 111 s on one shared H100.", "relaxations with a learned potential, and not DFT, 2 runs (81 to 84 atoms): 2 s each on one shared H100.", "rev-vdW-DF2 relaxation of a slab in our DFT code, 7 runs (81 to 84 atoms): 48 to 295 s each on 16 vCPUs (AMD EPYC, Intel Xeon).", "rev-vdW-DF2 single point on a slab in our DFT code, with a search for lower electronic states, 3 runs (81 to 84 atoms): 49 to 430 s each on 16 vCPUs (AMD EPYC, Intel Xeon).", "a search for a fragment's poses with the learned potential PET-MAD (67 atoms): 46 s on 16 vCPUs (AMD EPYC).", "a search for a fragment's poses among spectators with the learned potential PET-MAD (84 atoms): 655 s on 16 vCPUs (Intel Xeon).", "r²SCAN+rVV10 single point on a slab in our DFT code, with a search for lower electronic states, 2 runs (81 to 84 atoms): 146 to 196 s each on 16 vCPUs (AMD EPYC).", "optB88-vdW single point on a slab in our DFT code, with a search for lower electronic states, 2 runs (81 to 84 atoms): 61 to 178 s each on 16 vCPUs (AMD EPYC, Intel Xeon).", "RPBE single point on a slab in our DFT code, with a search for lower electronic states, 2 runs (81 to 84 atoms): 39 to 42 s each on 16 vCPUs (AMD EPYC).", "rev-vdW-DF2 force constants of an adsorbate by finite differences in our DFT code (84 atoms): 271 s on 16 vCPUs (AMD EPYC)."]}